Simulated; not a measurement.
{"formula": "Li4InAsO6", "space_group": "C2", "property": "doping limits", "method": {"name": "r²SCAN supercells of the charged native defects, at one k-point, corrected for their size, and set against HSE06's band edges", "program": "VASP 6.6.1, with our DFT code for the band edges and the permittivity, and pydefect 0.10.1 for the correction", "known_error": "Where two crystals' limits differed by 0.75 eV or more, the one with the lower value had reached the higher measured carrier density in 26 of 26 p-type pairs, mostly against three oxides, and 36 of 47 n-type ones, and in wide gaps the limits can be too hopeful by 0.7 eV or more."}, "notes": ["The limits are from vacancies of Li, In, As and O; the vacancy of a whole AsO₆ ion; interstitial Li, In, As and O; the antisites O on Li, O on As, O on In, Li on O, As on O, As on Li, As on In, In on O, In on Li, Li on As, Li on In and In on As. Of the sites of Li, only three were calculated. Net charges are in brackets, with any spin. With its electrons paired, each is taken at its usual charges, or, if it has none, at growing charges of both signs, up to one that is too great for it, and beyond 4 only as far as its ions' full charges lead. Unpaired electrons are tried where one of those states has a level for them. A listed state needn't be the defect's stable one anywhere in the gap, and at a high charge may include carriers that the host traps beside it. No molecular ion was calculated as an interstitial. The supercell has 96 atoms, and its images lie 10.2 Å apart. There, at one mean-value k-point, away from Γ, VASP relaxed 219 defect structures with PBEsol, and then, with r²SCAN, each defect's best at each charge that it held. A relaxation stops, often at its first step in the second functional, once it is predicted to gain under 4 meV more in the first or 8 meV in the second, and that gain is counted. One that runs out of steps may have up to 50 meV left. The size correction (after Kumagai and Oba) uses a static permittivity of 12.1 to 18.3 by axis.", "A limit is the Fermi level at which the first of these native defects costs nothing, and says nothing of whether a dopant dissolves or is shallow.", "The remaining notes are on the crystal's structure and ground state.", "The gap in r²SCAN is typically 20 to 30% too narrow, by our tests."], "caution": "Some of these results are doubtful; see the notes after them.", "structure": {"cell": {"a": 5.172, "b": 9.079, "c": 5.083, "beta": 109.05}, "sites": [["Li", "2a", 0, 0, 0], ["Li", "2a", 0, 0.2927, 0], ["Li", "2a", 0, 0.6666, 0], ["Li", "2b", 0, 0.819, 0.5], ["In", "2b", 0, 0.4836, 0.5], ["As", "2b", 0, 0.152, 0.5], ["O", "4c", 0.218, 0.0094, 0.729], ["O", "4c", 0.2222, 0.1524, 0.2791], ["O", "4c", 0.2166, 0.2977, 0.7289]], "relaxed_in": "r²SCAN", "starting_structure": "a calculated one from the Open Quantum Materials Database"}, "values": {"host_band_gap_eV": 4.89, "p_type_limit_above_valence_band_eV": null, "n_type_limit_below_conduction_band_eV": 1.56, "growth_for_these_limits": "the best for each doping"}, "ground_state": {"method": "r²SCAN", "program": "our DFT code", "energy_above_hull_meV_per_atom": 89, "magnetic_order": "none"}, "notes_on_the_results": {"notes": ["Aligned by the mean electrostatic potential, HSE06's valence-band top lies 0.82 eV below r²SCAN's, and its conduction-band bottom 0.29 eV above r²SCAN's, whose gap is 3.78 eV with the supercell's settings. The chemical potentials are bounded by the crystal's competing phases, calculated in our DFT code with r²SCAN at 0 K, and by O₂ at 1000 K and 1 bar, with free energies from CODATA and the NIST-JANAF tables. Any lower form of its own formula is ignored. These energies put the crystal 89 meV per atom above its competing phases of other formulas, so it is taken as level with them, which narrows the chemical potentials' range or fixes them. No growth is in equilibrium with so unstable a crystal. Its own atoms' chemical potentials are on average 0.09 eV higher than those that are used, and one element's may be many times that, which could shift a limit either way.", "p-type limit: not settled, since the atoms didn't settle around one form of In on O (5+) and the whole cell rearranged around one form of Li on O (3+), which might pin first. The structures that did settle put it at 1.39 eV or more, counted from the valence-band top into the gap. With the Fermi level at that value, interstitial Li (+) and In on Li (2+) cost nothing. This is with chemical potentials, counted from the elements at 0 K, of −2.59 eV for Li, −3.01 eV for In, −4.53 eV for As and −1.10 eV for O, in equilibrium with O₂ gas at 1000 K and 1 bar, solid Li₃AsO₄ from the Materials Project and solid LiInO₂ from the Materials Project.", "In that growth, with the Fermi level at the valence-band top, the formation energies, in the order in which the donors would pin it, are −1.39 eV for interstitial Li (+), −2.77 eV for In on Li (2+), −2.23 eV for the O vacancy (2+), −2.97 eV for Li on O (3+), −2.83 eV for interstitial In (3+), −3.68 eV for As on Li (4+), −1.79 eV for As on In (2+), −3.31 eV for In on O (5+), −2.61 eV for interstitial As (5+), −2.37 eV for As on O (5+), −1.67 eV for In on O (4+, spin 1/2), −1.76 eV for the AsO₆ vacancy (7+), −0.50 eV for Li on O (2+, spin 1/2), −0.73 eV for As on Li (3+, spin 1/2), −1.27 eV for the AsO₆ vacancy (6+, spin 1/2), −0.62 eV for In on O (3+), −0.45 eV for interstitial As (4+, spin 1/2), 0.35 eV for As on O (4+, spin 1/2), 0.68 eV for As on Li (2+), 1.35 eV for interstitial As (3+), 0.45 eV for the O vacancy (+, spin 1/2), 0.99 eV for interstitial In (2+, spin 1/2), 2.13 eV for O on Li (3+), 2.23 eV for As on O (3+), 2.17 eV for In on O (2+, spin 1/2), 2.21 eV for O on Li (2+, spin 1/2), 1.57 eV for In on Li (+, spin 1/2), 1.65 eV for As on In (+, spin 1/2), 1.78 eV for Li on O (+), 4.42 eV for interstitial As (2+, spin 1/2), 5.45 eV for As on O (2+, spin 1/2), 3.31 eV for O on Li (+), 4.52 eV for interstitial In (+), 4.90 eV for In on O (+), 5.05 eV for O on In (+) and 7.71 eV for As on O (+). Interstitial Li (+) has 4 O at 1.90 to 1.97 Å and 3 Li at 2.23 to 2.29 Å.", "n-type limit: 1.56 eV, counted from the conduction-band bottom into the gap. With the Fermi level there, In on As (2−) costs nothing. This is with chemical potentials, counted from the elements at 0 K, of −1.79 eV for Li, −0.49 eV for In, −0.29 eV for As and −2.76 eV for O, in equilibrium with solid Li₃AsO₄ from the Materials Project, solid LiInO₂ from the Materials Project, solid InAs from the Materials Project and solid In₂O₃ from the Materials Project.", "In that growth, with the Fermi level at the conduction-band bottom, the formation energies, in the order in which the acceptors would pin it, are −3.12 eV for In on As (2−), −2.84 eV for Li on In (2−), −3.82 eV for In on As (4−), −3.49 eV for Li on As (4−), −2.24 eV for the In vacancy (3−), −0.71 eV for the Li vacancy (−), −2.12 eV for the As vacancy (5−), −1.13 eV for Li on As (3−, spin 1/2), −0.26 eV for the As vacancy (4−, spin 1/2), 0.88 eV for O on As (7−), 0.75 eV for O on As (6−, spin 1/2), 1.38 eV for O on As (5−), 1.01 eV for Li on O (3−), 0.36 eV for In on As (−, spin 1/2), 0.76 eV for the In vacancy (2−, spin 1/2), 1.16 eV for O on Li (3−), 2.63 eV for O on As (4−, spin 1/2), 2.78 eV for In on O (4−, spin 1/2), 1.41 eV for interstitial O (2−), 2.35 eV for O on In (3−), 2.39 eV for In on O (3−), 1.61 eV for Li on O (2−, spin 1/2), 2.22 eV for O on Li (2−, spin 1/2), 1.52 eV for Li on In (−, spin 1/2), 4.90 eV for O on As (3−), 4.22 eV for O on In (2−, spin 1/2), 2.25 eV for Li on O (−), 2.46 eV for interstitial O (−, spin 1/2), 2.64 eV for As on O (−), 6.90 eV for O on As (2−, spin 1/2), 3.73 eV for O on Li (−), 4.83 eV for In on O (−), 7.26 eV for O on In (−) and 10.07 eV for O on As (−, spin 1). Where a defect costs more at a greater charge, by these energies it never takes that charge with the Fermi level in the gap. In on As (2−) has 6 O at 2.11 to 2.18 Å, where As had 6 O at 1.86 Å.", "HSE06 often falls short in a gap this wide. DD-RSH-CAM, a hybrid whose exact exchange follows the crystal's screening in r²SCAN, puts the band edges 6.7 eV apart, by our DFT code and without spin–orbit coupling. In oxides that is often 0.5 eV or more too wide. With its edges in place of HSE06's, the same defects would give an n-type limit of 2.06 eV. In our tests on four oxides and nitrides, published n-type limits lay within about 0.2 eV of DD-RSH-CAM's, and three p-type ones between the two hybrids'.", "O on As (+), O on In (3+), O on In (2+), As on O (7+) and As on O (6+) are left out, since each doesn't hold that charge here, and takes electrons from the valence band or from distant atoms. O on In (5−), O on In (4−), As on O (3−), As on O (2−), In on O (2−) and In on As (3−) are left out, since each doesn't hold that charge here, and gives electrons to the conduction band or to distant atoms. Whether a defect holds a charge was tested only in PBEsol or r²SCAN, so a state that is left out might be held with the Fermi level between r²SCAN's band edge and HSE06's. A hole or an electron in a wide orbital that is made of a band's own states is taken to move with that band's edge from r²SCAN to HSE06. The formation energies above include that change, which is 0.82 eV for Li on In (−, spin 1/2)."]}, "run_times": {"this_property": ["Our DFT code, r²SCAN single point (12 atoms, 100 k-points): 17 s on 4 vCPUs (Intel Xeon).", "Our DFT code, HSE06 single point with band energies (12 atoms, 48 k-points, bands at 1 k-point): 2.2 min on 16 vCPUs (Intel Xeon).", "Our DFT code, r²SCAN single point with band energies (12 atoms, 192 k-points, bands at 4 k-points): 28 s on 4 vCPUs (Intel Xeon).", "Our DFT code, r²SCAN DFPT Γ-point phonons, permittivity and Born charges with their ground state (12 atoms, 100 k-points, further k-points of its own for the field's response): 37 s on 16 vCPUs (Intel Xeon).", "pydefect, finite-size charge corrections, 290 runs: 1 to 3 s each on 4 vCPUs, summing to 9.7 min.", "Our DFT code, r²SCAN DFPT permittivity and Born charges with their ground state (12 atoms, 100 k-points, further k-points of its own for the field's response): 10 s on 16 vCPUs (Intel Xeon).", "Our DFT code, RPA@r²SCAN dielectric matrix at one q-point with its ground state (12 atoms, 5 k-points, 1,012 empty bands, 150 eV screening cutoff): 14 s on 16 vCPUs (AMD EPYC).", "Our DFT code, DD-RSH-CAM single point (12 atoms, 48 k-points): 3.0 min on 16 vCPUs (Intel Xeon).", "Our DFT code, DD-RSH-CAM's screened stand-in single point with band energies (12 atoms, 48 k-points, bands at 1 k-point): 2.5 min on 16 vCPUs (AMD EPYC).", "Its runs, timed or not, include those on the perfect crystal, and any on an element, but not those behind its hull of competing phases."]}}